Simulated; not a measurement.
{"material": "amorphous As₃₅Te₆₀Se₅", "nominal_atomic_percent": {"As": 35.0, "Se": 5.0, "Te": 60.0}, "how_its_cells_were_made": "A learned potential (a NEP) cooled 6 melts of about 100 atoms (starting temperature 1200 K) at 0.7 K/ps, under 0.3 GPa, and another, PET-MAD, annealed them. VASP, in r²SCAN+rVV10 without spin, then relaxed each glass's atoms and volume at 0 K. The melts were cooled under a load, which was chosen to bring six trial glasses near their measured densities. So fast a quench leaves more disorder than a real glass has, and the composition may really crystallise or unmix.", "cell": "Number 4 of 6. One cell's values scatter about the glass's.", "atoms_in_the_cell": {"As": 36, "Se": 5, "Te": 61}, "structure": {"method": "A learned potential's quench, last relaxed in r²SCAN+rVV10 by our DFT code.", "cubic_cell_side_angstrom": 15.07, "positions_angstrom": {"As": [[1.99, 3.03, 14.78], [9.13, 12.84, 2.15], [8.36, 11.29, 7.6], [0.72, 13.66, 14.09], [7.75, 7.43, 5.37], [5.98, 8.69, 1.78], [8.43, 9.61, 4.33], [0.02, 8.04, 0.15], [0.92, 5.11, 0.64], [8.6, 14.48, 10.16], [14.96, 1.74, 14.76], [11.17, 6.52, 10.09], [1.71, 10.58, 12.25], [5.5, 8.43, 7.8], [4.78, 1.48, 7.43], [9.92, 11.19, 11.17], [5.16, 1.97, 0.83], [10.48, 14.5, 13.12], [11.29, 6.22, 12.52], [3.52, 7.19, 6.97], [0.53, 1.33, 8.59], [2.25, 13.78, 10.62], [1.21, 7.18, 3.88], [9.56, 4.54, 13.26], [4.86, 10.77, 8.36], [8.54, 1.83, 2.73], [7.06, 12.99, 0.44], [8.0, 7.86, 11.93], [1.65, 11.38, 14.55], [10.76, 13.5, 10.85], [2.91, 1.01, 11.35], [9.03, 1.67, 5.19], [5.32, 0.55, 10.88], [14.13, 8.41, 4.06], [14.53, 10.46, 0.06], [4.69, 12.16, 0.79]], "Se": [[6.22, 11.56, 6.49], [2.63, 11.04, 7.67], [10.16, 8.28, 12.91], [1.27, 14.14, 8.45], [0.1, 13.77, 11.77]], "Te": [[15.05, 10.86, 3.48], [6.33, 0.4, 2.63], [3.23, 14.03, 1.99], [10.41, 4.8, 6.41], [14.93, 1.5, 2.25], [0.12, 9.44, 9.37], [2.43, 7.02, 9.44], [15.04, 1.36, 6.07], [11.12, 12.33, 4.81], [11.06, 10.3, 8.92], [12.96, 4.94, 5.29], [2.82, 2.69, 8.75], [10.92, 9.49, 5.02], [7.52, 11.01, 13.8], [4.06, 5.85, 0.32], [5.52, 7.27, 4.02], [1.7, 4.26, 12.48], [8.54, 6.31, 9.87], [14.57, 4.94, 9.18], [7.58, 14.59, 5.75], [12.0, 3.27, 1.62], [2.93, 15.06, 13.96], [14.03, 7.99, 11.52], [5.2, 10.88, 3.0], [6.78, 14.39, 13.25], [10.12, 5.15, 0.68], [13.77, 12.14, 5.55], [13.15, 10.18, 12.92], [4.23, 11.37, 11.96], [9.28, 1.93, 10.69], [12.39, 13.35, 14.53], [6.38, 2.8, 9.59], [7.48, 11.22, 10.12], [6.83, 4.76, 7.43], [2.06, 8.49, 1.8], [12.41, 1.07, 7.28], [2.37, 8.15, 12.92], [10.65, 11.46, 0.55], [0.74, 4.44, 3.13], [11.93, 4.08, 9.44], [10.21, 0.11, 1.6], [5.82, 3.16, 5.48], [3.06, 13.35, 4.75], [3.05, 0.97, 5.26], [7.4, 6.04, 13.73], [5.15, 14.11, 8.85], [13.65, 4.11, 14.63], [13.04, 7.61, 1.84], [8.62, 8.8, 1.87], [9.11, 5.62, 4.08], [5.0, 9.36, 13.74], [11.74, 1.52, 12.17], [9.48, 13.83, 7.66], [5.87, 4.29, 1.83], [11.45, 0.65, 4.69], [13.44, 11.6, 9.35], [14.19, 6.68, 7.03], [5.07, 7.48, 10.2], [4.48, 4.97, 12.76], [2.24, 9.13, 5.8], [7.03, 1.96, 14.06]]}}, "density": {"method": "The volume that VASP's r²SCAN+rVV10 gave after the learned potential's quench.", "known_error": "It was about 4% under the measured density in 32 chalcogenide glasses and films.", "g_per_cm3": 5.28}, "thermal_conductivity": {"method": "Calculated by the harmonic theory of Allen and Feldman, in r²SCAN+rVV10 without spin, by our plane-wave PAW DFT code. That relaxed the cell's atoms again at its volume, to 0.003 eV/Å, and found its force constants by perturbation theory, at 300 eV and Γ. They were interpolated to 4×4×4 wavevectors. The long-ranged forces of the Born charges are left out in this cell, where the filled and empty levels at that k-point, which may be a defect's, lie within 0.5 eV, and the levels there are smeared by 0.05 eV. A mode's diffusivity sums its couplings to the others by the heat flux, and we gave that sum's delta function a Gaussian's standard deviation of 0.28 meV, which is four spacings of the lower half of the modes. The modes have Bose–Einstein statistics, and the structure is frozen at every temperature. Anharmonicity, the long free paths of sound waves, any electrons' heat and a film's interfaces are left out.", "known_error": "It usually reads low, and it failed its check on changes. For about 35 chalcogenide glasses and films at room temperature, it gave a median of about 0.75 of the measured value, and 0.6 to 1.15 for eight in ten. Most bulk selenides read about 0.7, as did Ge₂Sb₂Te₅, the best-measured film, while one laboratory's films and two Te-rich glasses mostly read high. It followed the changes among bulk Ge–Ga–Se glasses, but among like tellurides it did worse than assuming none. Other temperatures are unchecked, and many such glasses soften or crystallise below 600 K.", "cautions": ["Some of these results are doubtful; see the notes after them."], "at_300_k_w_per_m_k": 0.128, "along_x_y_and_z_at_300_k_w_per_m_k": [0.134, 0.116, 0.135], "by_temperature_w_per_m_k": {"100 K": 0.122, "150 K": 0.126, "200 K": 0.127, "250 K": 0.128, "300 K": 0.128, "400 K": 0.129, "500 K": 0.129, "600 K": 0.129}, "notes_on_the_results": {"cautions": ["In this cell, some interpolated modes away from Γ are imaginary, and are left out."]}}, "run_times": ["r²SCAN+rVV10 relaxation, perturbation theory and Allen–Feldman sums in our DFT code (102 atoms): 3,409 s on 16 vCPUs (AMD EPYC)."]}